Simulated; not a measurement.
{"formula": "KTlIn2Cl8", "space_group": "I-4", "property": "electric field gradients and quadrupole couplings", "method": {"name": "r²SCAN+rVV10", "program": "dft", "known_error": "In our tests on 74 crystals, 83 quadrupole couplings of various elements lay typically 10% from the measured ones, and within 25% four times in five, though small ones can be far off."}, "notes": ["The gradients are for atoms at rest. Vzz is the tensor's principal value of largest size. A coupling is the size of eQVzz/h, for the isotope's tabulated quadrupole moment Q (Stone, IAEA, INDC(NDS)-0833, 2021). A site's number counts its element's sites in the structure's order.", "Spin–orbit coupling is left out, which can move the gradients at and beside Tl and In. In our tests it moved some heavy elements' by next to nothing, and Bi's in Bi₂Se₃ by over half.", "We haven't compared a gradient at Tl with measurement, so the known error doesn't cover it.", "The remaining notes are on the crystal's structure and ground state.", "Without spin–orbit coupling, the gap in r²SCAN+rVV10 of a halide of Tl or Pb is typically about 10% too narrow."], "structure": {"cell": {"a": 6.866, "c": 15.023}, "sites": [["K", "2a", 0, 0, 0], ["Tl", "2c", 0, 0.5, 0.25], ["In", "2b", 0, 0, 0.5], ["In", "2d", 0, 0.5, 0.75], ["Cl", "8g", 0.1607, 0.2584, 0.8374], ["Cl", "8g", 0.1652, 0.7584, 0.4144]], "relaxed_in": "r²SCAN+rVV10", "starting_structure": "a calculated one from the Alexandria database"}, "values": {"sites": {"K": {"Vzz_1e21_V_per_m2": 0.028, "asymmetry": 0.0, "isotope": "39K", "quadrupole_coupling_size_MHz": 0.041, "highest_NQR_line_MHz": 0.02}, "Tl": {"Vzz_1e21_V_per_m2": -0.131, "asymmetry": 0.0}, "In1": {"Vzz_1e21_V_per_m2": 3.69, "asymmetry": 0.0, "isotope": "115In", "quadrupole_coupling_size_MHz": 69.0, "highest_NQR_line_MHz": 11.5}, "In2": {"Vzz_1e21_V_per_m2": 2.35, "asymmetry": 0.0, "isotope": "115In", "quadrupole_coupling_size_MHz": 43.9, "highest_NQR_line_MHz": 7.32}, "Cl1": {"Vzz_1e21_V_per_m2": 16.5, "asymmetry": 0.11, "Vzz_axis": "towards a neighbouring In", "isotope": "35Cl", "quadrupole_coupling_size_MHz": 32.6, "highest_NQR_line_MHz": 16.3}, "Cl2": {"Vzz_1e21_V_per_m2": 16.6, "asymmetry": 0.09, "Vzz_axis": "towards a neighbouring In", "isotope": "35Cl", "quadrupole_coupling_size_MHz": 32.8, "highest_NQR_line_MHz": 16.4}}}, "ground_state": {"method": "r²SCAN+rVV10", "program": "dft", "energy_above_hull_meV_per_atom": 29, "magnetic_order": "none"}, "notes_on_the_results": {"notes": ["By Löwdin's projections, Cl1's p orbital along the axis of Vzz holds 1.64 electrons, and the two across it 1.91 each on average; Cl2's p orbital along the axis of Vzz holds 1.64 electrons, and the two across it 1.92 each on average. These counts move charge from anions to cations, so they compare only between sites with like neighbours, and to about 0.03 electron. In our tests such counts followed large changes of a gradient, but not always those of about 10%."]}, "run_times": {"this_property": ["r²SCAN+rVV10 single point with electric field gradients (12 atoms, 128 k-points): 47 s on 4 vCPUs (Intel Xeon).", "r²SCAN+rVV10 single point (12 atoms, 128 k-points): 64 s on 4 vCPUs (Intel Xeon).", "Together these used 7.4 vCPU-minutes."]}}